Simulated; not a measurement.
{"material": "amorphous SiO₂/largely crystalline HfO₂ with an oxide layer of 50% Po and 50% Th", "family": "dipole layers between amorphous silica and largely crystalline hafnia", "design": {"dopant": "Th", "codopant": "Po", "share": 50}, "added_cations_1e14_per_cm2": {"Po": 3.63, "Th": 3.63}, "method": "Learned potentials made this structure. NEP89 quenched the two films, and PET-MAD relaxed them, and then, with every mass set to 25 u, melted the middle of the stack at 5000 K, held it at 3200 K for 4.5 ps, cooled it to 1400 K in 9 ps and then to 100 K, and relaxed it. r²SCAN at 500 eV (PAW, Γ point, dipole correction) then relaxed it for up to 12 steps, towards 0.12 eV/Å. Atoms tagged 0 stayed where the potentials put them, and those tagged 2 moved as one body. The undoped stacks' and crystalline oxides' values were calculated beforehand in the DFT code, with the same PAW files. A threshold shift is the vacuum step of a blank, which is the same stack with a layer of HfO₂, less this stack's.", "check_against_measurements": "This method missed its check: for six elements, differences between mean shifts were 0.32 V off, where 0.25 was allowed and predicting no change gives 0.44. That supports a large change's direction, and not its size. The other quantities are unchecked. No measured shift was compared for Po. No measured shift was compared for Th.", "limits": "There is no silicon channel, gate metal or fixed charge, and the layer was put at the interface by hand. The potentials have no explicit long-range electrostatics. PET-MAD's energies favour large dipoles more than r²SCAN's do, so it probably exaggerates differences between layers. The slab's free faces can set its gap. The melt's height is fixed by an assumed volume for each oxide, which the added thickness mostly repeats.", "note": "This is one small glass. Its step scatters from glass to glass by 0.6 to 1.2 V, depending on the layer, so only the mean of many is a prediction. A state's shares are as the DFT code divides it among the atoms, and another division would give other shares.", "zero_of_the_shifts": "The blank only adds HfO₂ to HfO₂, which should shift nothing, yet its vacuum step lies 0.26 ± 0.05 V from that of the stack with no layer, for an unknown cause. So the zero of these shifts is unsure by about that much, and those from the blank were mostly more negative than the measured ones.", "threshold_shift_of_all_cells_V": {"mean": -0.834, "standard_error": 0.07, "cells": 127, "mean_from_the_stack_with_no_layer": -0.569}, "r2SCAN": {"vacuum_step_hafnia_less_silica_eV": 1.97, "slab_gap_eV": 1.367, "highest_filled_state_shares": {"O": 0.96, "Si": 0.0, "Hf": 0.04, "Po": 0.0, "Th": 0.0}, "lowest_empty_state_shares": {"O": 0.54, "Si": 0.39, "Hf": 0.0, "Po": 0.07, "Th": 0.0}, "threshold_shift_V": -3.321, "largest_force_left_eV_per_angstrom": 0.03, "dopants": {"Po": {"effective_coordination_number": 3.5, "oxygen_bond_angstrom": 2.046, "share_of_its_oxygens_on_Si": 0.2, "share_of_its_oxygens_on_Hf": 0.67}, "Th": {"effective_coordination_number": 5.94, "oxygen_bond_angstrom": 2.367, "share_of_its_oxygens_on_Si": 0.16, "share_of_its_oxygens_on_Hf": 0.76}}, "Si_O_Si_bridges": 44, "oxygens_on_one_Si": 7, "O_O_bonds": 0}, "structure_from_the_learned_potentials": {"cell_angstrom": [10.5, 10.5, 30.0], "elements": "O O O O Si O O Si O Si O Si O O O O O Si Si O O Si Si Si O Si O O O Si O O O Si Si O O O Si O Si O O Si O Si O O Si O O O O O Si O O O O O O Si O Si Si O O O Si O O Si O O Hf O O O O O Hf O Hf Hf O O O Hf Hf O Hf Hf O O Hf Hf O O O O O O O O O Hf O O Hf Hf O O O O O O O Hf O O O Hf Hf Hf O Hf Hf O O O Hf O O O Hf O O O Hf O Hf O Hf O Po O Po Po O Th O Po O Th O O O O O O O O O O Th O O Th", "tags": "111010101100111010101010011111110101000001110000000000011001110011110001112212122212112122222111111122121221212212112121112111222212211221112122111111111111111111111111", "positions_angstrom": [[1.215, 2.5, 12.325], [8.027, 8.179, 10.09], [9.614, 0.954, 11.974], [5.884, 2.443, 5.738], [0.653, 1.173, 11.54], [0.564, 1.267, 5.653], [7.206, 1.802, 12.452], [8.22, 1.629, 8.538], [8.988, 5.896, 9.258], [4.103, 5.134, 10.614], [4.979, 0.571, 7.503], [3.121, 4.092, 7.921], [5.012, 9.965, 14.086], [0.606, 7.163, 10.014], [0.918, 4.818, 13.573], [8.508, 2.124, 5.498], [9.9, 8.87, 12.162], [9.2, 8.319, 6.115], [1.696, 7.82, 9.136], [8.0, 7.351, 5.509], [5.538, 1.025, 10.009], [5.835, 0.018, 8.756], [8.608, 8.06, 11.672], [1.862, 1.843, 9.015], [3.276, 1.653, 5.869], [4.521, 7.703, 9.29], [8.347, 2.146, 10.062], [3.131, 5.064, 9.245], [0.431, 4.717, 10.907], [0.368, 3.938, 12.384], [9.276, 3.477, 12.328], [3.336, 5.283, 11.974], [7.012, 6.582, 7.786], [10.018, 5.956, 10.5], [3.934, 6.487, 6.408], [3.039, 8.26, 9.837], [9.583, 1.3, 7.735], [5.411, 6.386, 5.713], [4.66, 1.943, 6.688], [0.157, 7.94, 5.466], [6.974, 6.236, 6.185], [1.494, 10.324, 11.832], [3.128, 1.914, 10.018], [8.567, 2.157, 11.68], [1.915, 0.639, 7.924], [9.534, 1.0, 6.131], [1.792, 3.168, 8.053], [2.84, 7.321, 5.548], [8.152, 7.243, 8.746], [7.395, 0.229, 8.35], [2.162, 9.77, 5.663], [4.149, 7.168, 7.849], [7.429, 4.682, 5.867], [3.195, 5.057, 6.633], [1.643, 8.293, 6.046], [4.67, 2.101, 12.238], [5.018, 6.534, 10.265], [9.048, 9.944, 5.864], [7.467, 2.858, 7.78], [9.134, 6.508, 11.749], [5.008, 3.78, 10.356], [5.98, 2.717, 13.077], [4.41, 3.12, 7.777], [1.981, 0.748, 6.278], [4.6, 2.227, 10.621], [0.616, 1.563, 9.97], [5.488, 8.99, 9.183], [4.822, 5.196, 14.764], [7.337, 3.072, 6.172], [9.196, 7.953, 7.718], [1.437, 8.235, 7.642], [0.848, 9.179, 12.896], [6.767, 6.936, 18.464], [9.273, 0.748, 20.068], [2.191, 0.446, 24.106], [0.439, 6.845, 24.53], [2.003, 7.796, 18.521], [2.194, 9.693, 22.522], [7.453, 9.764, 18.842], [5.692, 9.7, 22.518], [9.19, 0.448, 24.104], [5.692, 7.173, 22.719], [9.124, 9.356, 20.25], [5.691, 0.45, 24.103], [0.645, 4.902, 16.873], [0.366, 3.234, 20.915], [5.691, 1.923, 22.713], [0.327, 6.661, 17.729], [7.442, 8.287, 23.002], [7.442, 4.405, 24.475], [5.691, 5.7, 24.107], [0.443, 3.033, 23.004], [3.942, 4.404, 24.479], [5.783, 2.318, 14.609], [7.772, 8.455, 17.234], [1.948, 3.454, 16.848], [7.401, 8.494, 20.926], [9.157, 1.197, 17.273], [7.172, 4.644, 15.644], [8.896, 6.674, 17.009], [0.441, 4.403, 24.475], [9.192, 7.168, 22.709], [5.617, 4.655, 17.832], [7.444, 6.847, 24.529], [1.985, 3.127, 18.812], [7.442, 3.037, 23.001], [2.191, 7.166, 22.716], [3.327, 5.788, 19.823], [3.94, 8.285, 23.006], [9.383, 4.377, 20.47], [7.442, 9.655, 24.477], [0.44, 9.652, 24.473], [7.716, 3.162, 20.851], [2.191, 1.916, 22.714], [2.311, 0.185, 19.277], [4.036, 8.46, 20.767], [3.939, 6.846, 24.534], [7.518, 5.284, 17.54], [9.192, 1.919, 22.715], [8.614, 4.064, 18.624], [3.637, 3.031, 20.804], [2.115, 4.408, 20.389], [3.941, 3.036, 23.004], [4.795, 9.149, 16.067], [6.395, 7.653, 15.833], [3.582, 1.734, 19.28], [2.191, 5.696, 24.108], [5.691, 4.451, 22.52], [3.941, 1.596, 24.53], [3.943, 9.654, 24.479], [5.079, 3.539, 16.186], [7.44, 1.597, 24.528], [9.189, 9.696, 22.519], [8.938, 9.508, 15.867], [5.752, 9.342, 20.02], [9.192, 4.446, 22.518], [0.441, 1.594, 24.533], [3.662, 7.54, 15.884], [2.196, 8.925, 20.12], [0.404, 8.518, 20.884], [9.191, 5.699, 24.102], [9.776, 8.632, 18.383], [0.442, 8.282, 23.001], [2.194, 4.445, 22.523], [6.576, 5.936, 14.154], [0.326, 5.622, 19.71], [2.609, 1.182, 14.506], [5.363, 9.001, 12.425], [6.544, 10.224, 16.462], [7.616, 1.776, 19.078], [3.3, 4.927, 16.695], [7.855, 1.072, 15.705], [6.37, 4.252, 12.788], [2.714, 6.174, 14.183], [3.12, 10.375, 16.013], [6.78, 2.394, 16.982], [3.208, 3.071, 15.079], [0.772, 10.041, 14.267], [0.852, 7.759, 16.136], [5.384, 0.799, 19.798], [7.366, 8.426, 12.641], [3.996, 2.337, 17.45], [1.802, 7.905, 13.003], [4.886, 8.893, 18.14], [4.269, 6.545, 18.052], [4.812, 7.273, 13.187], [1.168, 1.696, 15.888], [0.52, 9.842, 16.654]]}, "structure_after_r2SCAN": {"cell_angstrom": [10.5, 10.5, 30.0], "elements": "O O O O Si O O Si O Si O Si O O O O O Si Si O O Si Si Si O Si O O O Si O O O Si Si O O O Si O Si O O Si O Si O O Si O O O O O Si O O O O O O Si O Si Si O O O Si O O Si O O Hf O O O O O Hf O Hf Hf O O O Hf Hf O Hf Hf O O Hf Hf O O O O O O O O O Hf O O Hf Hf O O O O O O O Hf O O O Hf Hf Hf O Hf Hf O O O Hf O O O Hf O O O Hf O Hf O Hf O Po O Po Po O Th O Po O Th O O O O O O O O O O Th O O Th", "tags": "111010101100111010101010011111110101000001110000000000011001110011110001112212122212112122222111111122121221212212112121112111222212211221112122111111111111111111111111", "positions_angstrom": [[1.128, 2.391, 12.319], [7.985, 8.15, 10.079], [9.54, 0.842, 11.885], [5.884, 2.443, 5.738], [0.59, 1.075, 11.514], [0.564, 1.267, 5.653], [7.134, 1.659, 12.421], [8.22, 1.629, 8.538], [8.977, 5.879, 9.218], [4.066, 5.102, 10.632], [4.979, 0.571, 7.503], [3.121, 4.092, 7.921], [4.953, 9.779, 14.136], [0.599, 7.066, 9.987], [0.79, 4.719, 13.572], [8.508, 2.124, 5.498], [9.822, 8.767, 12.129], [9.2, 8.319, 6.115], [1.665, 7.798, 9.146], [8.0, 7.351, 5.509], [5.531, 1.025, 9.987], [5.835, 0.018, 8.756], [8.515, 7.972, 11.677], [1.862, 1.843, 9.015], [3.276, 1.653, 5.869], [4.502, 7.699, 9.3], [8.314, 2.141, 10.053], [3.128, 5.066, 9.225], [0.332, 4.603, 10.892], [0.281, 3.828, 12.386], [9.197, 3.358, 12.348], [3.248, 5.19, 11.951], [7.012, 6.582, 7.786], [9.976, 5.882, 10.493], [3.934, 6.487, 6.408], [3.015, 8.258, 9.821], [9.583, 1.3, 7.735], [5.411, 6.386, 5.713], [4.66, 1.943, 6.688], [0.157, 7.94, 5.466], [6.974, 6.236, 6.185], [1.414, 10.212, 11.797], [3.126, 1.899, 9.991], [8.492, 2.06, 11.681], [1.915, 0.639, 7.924], [9.534, 1.0, 6.131], [1.792, 3.168, 8.053], [2.84, 7.321, 5.548], [8.152, 7.243, 8.746], [7.395, 0.229, 8.35], [2.162, 9.77, 5.663], [4.149, 7.168, 7.849], [7.429, 4.682, 5.867], [3.195, 5.057, 6.633], [1.643, 8.293, 6.046], [4.601, 2.015, 12.203], [4.975, 6.53, 10.287], [9.048, 9.944, 5.864], [7.467, 2.858, 7.78], [9.058, 6.426, 11.713], [4.988, 3.763, 10.329], [5.91, 2.584, 13.073], [4.41, 3.12, 7.777], [1.981, 0.748, 6.278], [4.586, 2.214, 10.612], [0.614, 1.501, 9.945], [5.471, 8.988, 9.164], [4.688, 4.975, 14.766], [7.337, 3.072, 6.172], [9.196, 7.953, 7.718], [1.437, 8.235, 7.642], [0.771, 9.046, 12.868], [6.603, 6.601, 18.418], [9.089, 0.346, 20.039], [1.957, -0.039, 24.054], [0.204, 6.36, 24.478], [1.832, 7.387, 18.56], [1.96, 9.208, 22.47], [7.259, 9.39, 18.875], [5.458, 9.215, 22.466], [8.956, -0.038, 24.052], [5.457, 6.688, 22.667], [8.915, 8.968, 20.265], [5.457, -0.035, 24.05], [0.474, 4.624, 16.798], [0.134, 2.816, 20.849], [5.457, 1.438, 22.66], [0.156, 6.345, 17.73], [7.208, 7.802, 22.95], [7.208, 3.92, 24.423], [5.457, 5.214, 24.055], [0.208, 2.548, 22.952], [3.708, 3.919, 24.427], [5.667, 2.104, 14.566], [7.617, 8.116, 17.257], [1.777, 3.195, 16.817], [7.186, 8.042, 20.883], [8.987, 0.829, 17.206], [7.058, 4.398, 15.623], [8.726, 6.332, 16.987], [0.207, 3.918, 24.423], [8.958, 6.683, 22.657], [5.462, 4.337, 17.807], [7.21, 6.362, 24.477], [1.769, 2.715, 18.728], [7.208, 2.552, 22.949], [1.957, 6.68, 22.664], [3.123, 5.324, 19.844], [3.706, 7.8, 22.954], [9.17, 3.982, 20.445], [7.207, 9.17, 24.425], [0.206, 9.167, 24.421], [7.502, 2.729, 20.791], [1.957, 1.431, 22.662], [2.12, -0.224, 19.216], [3.831, 8.012, 20.688], [3.705, 6.36, 24.482], [7.374, 4.926, 17.549], [8.958, 1.434, 22.662], [8.421, 3.65, 18.596], [3.391, 2.557, 20.739], [1.887, 3.95, 20.36], [3.706, 2.551, 22.952], [4.633, 8.886, 16.141], [6.234, 7.385, 15.788], [3.38, 1.326, 19.196], [1.957, 5.211, 24.055], [5.456, 3.966, 22.468], [3.706, 1.111, 24.478], [3.708, 9.169, 24.427], [4.919, 3.249, 16.173], [7.206, 1.112, 24.476], [8.955, 9.211, 22.467], [8.742, 9.154, 15.812], [5.549, 8.977, 20.088], [8.958, 3.96, 22.466], [0.207, 1.109, 24.481], [3.519, 7.278, 15.926], [1.977, 8.558, 20.148], [0.174, 8.075, 20.826], [8.957, 5.214, 24.049], [9.59, 8.303, 18.324], [0.208, 7.797, 22.949], [1.959, 3.96, 22.471], [6.445, 5.752, 14.247], [0.108, 5.218, 19.643], [2.466, 0.929, 14.549], [5.216, 8.805, 12.493], [6.382, 9.941, 16.528], [7.42, 1.369, 19.042], [3.132, 4.668, 16.692], [7.664, 0.737, 15.692], [6.303, 4.106, 12.79], [2.586, 6.029, 14.303], [2.976, 10.11, 15.998], [6.65, 2.101, 16.918], [3.056, 2.816, 15.053], [0.629, 9.89, 14.233], [0.717, 7.469, 16.117], [5.171, 0.42, 19.749], [7.242, 8.318, 12.599], [3.852, 2.01, 17.392], [1.753, 7.802, 12.978], [4.712, 8.55, 18.132], [4.088, 6.206, 18.156], [4.714, 7.099, 13.245], [1.01, 1.447, 15.854], [0.283, 9.546, 16.627]]}, "run_times": ["melt and quench of 2 cells with the learned potential PET-MAD, 64 runs (168 atoms): 4,283 to 6,099 s each on 4 vCPUs (AMD EPYC).", "r²SCAN relaxation, 128 runs (168 atoms): 510 to 3,477 s each on 16 vCPUs (AMD EPYC, Intel Xeon).", "HSE06 single point, 4 runs (168 atoms): 760 to 1,526 s each on 16 vCPUs (AMD EPYC, Intel Xeon)."]}